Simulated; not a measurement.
{"formula": "Tl3Cu3Ta2S8", "space_group": "C2", "property": "point defect", "of": {"defect": "N on S's site", "site": ["S", "4c", 0.1663, 1.0016, 0.9319]}, "method": {"name": "DD-RSH-CAM supercell at one k-point, with the atoms held where r²SCAN+rVV10 left them after a search in PBEsol, and corrected for its size", "program": "VASP 6.6.1, with our DFT code for the band gap and the permittivities, and pydefect 0.10.1 for the correction", "known_error": "Four deep acceptors' levels were 0.4 to 1.2 eV deeper than measured."}, "notes": ["Charges from +1 to −1 were calculated, in a supercell of 64 atoms whose images lie 11.7 Å apart. There, at one mean-value k-point, away from Γ, VASP relaxed twelve defect structures with PBEsol, and then, with r²SCAN+rVV10, the best at each charge that the defect held. A relaxation stops, often at its first step in the second functional, once it is predicted to gain under 4 meV more in the first or 8 meV in the second, and that gain is counted. One that runs out of steps may have up to 50 meV left. The size correction (after Kumagai and Oba) uses a static permittivity of 13.4 to 18.8 by axis. Of three sites it is on the one that is lowest at a charge of −1, by 0.13 and 0.18 eV in PBEsol. Its other charges were started only there, and on another site its levels may differ. Of the four sites that S has, only three were calculated.", "Only the nearest neighbours are listed, so longer bonds may be left out.", "The remaining notes are on the crystal's structure and ground state.", "r²SCAN+rVV10 puts Cu's and Ag's filled d levels too high, so such a compound's gap is typically 0.6 to 1.1 eV too narrow, and can close.", "With spin–orbit coupling a gap in r²SCAN+rVV10 is usually too narrow, so it needn't be nearer the real one than the gap without."], "caution": "Some of these results are doubtful; see the notes after them.", "values": {"host_band_gap_eV": 3.1, "stable_charges": [0, -1], "further_charges_may_be_stable": true, "transition_levels": [{"charges": "0/-1", "above_valence_band_eV": 1.28, "below_conduction_band_eV": 1.82}]}, "structure": {"cell": {"a": 19.234, "b": 5.514, "c": 7.237, "beta": 96.31}, "sites": [["Tl", "2a", 0, 0, 0], ["Tl", "4c", 0.1785, 0.5091, 0.2071], ["Cu", "2b", 0, 0.747, 0.5], ["Cu", "4c", 0.1263, 0.2452, 0.6808], ["Ta", "4c", 0.1317, 0.7449, 0.6911], ["S", "4c", 0.0383, 0.5094, 0.7564], ["S", "4c", 0.0945, 0.9798, 0.436], ["S", "4c", 0.1663, 1.0016, 0.9319], ["S", "4c", 0.2191, 0.4918, 0.6293]], "relaxed_in": "r²SCAN+rVV10", "starting_structure": "a calculated one from the Materials Project"}, "ground_state": {"method": "r²SCAN+rVV10", "program": "our DFT code", "energy_above_hull_meV_per_atom": 0, "magnetic_order": "none"}, "notes_on_the_results": {"notes": ["VASP then ran DD-RSH-CAM on three of the defect's structures and on the perfect cell, with the atoms held. Those are the states that were stable in r²SCAN or might become so, and the hybrid hasn't tested any other charge. The valence-band top is the perfect cell's highest level, moved by r²SCAN's step from its k-point to the true top, and the gap of 3.1 eV is DD-RSH-CAM's by our DFT code. These values leave out spin–orbit coupling, which narrows the ground state's gap by 0.22 eV. DD-RSH-CAM's share of exact exchange falls from 100% at short range to 16% at long range, which is the inverse of the crystal's electronic permittivity, and is half way between at 0.4 Å. Where a band edge is made of d levels whose shell isn't full, DD-RSH-CAM's gap can be far too wide: by 1 to 3 eV in the monoxides from MnO to NiO (Liu et al., 2020, J. Phys.: Condens. Matter 32, 015502). In our tests it is 0.7 eV too wide in TiO₂, whose shell is empty, and in LiCoO₂, whose cobalt has no moment, it is 6.5 eV where HSE06 gives 4.2. In our tests DD-RSH-CAM gives Cu₂O its measured gap, but makes those of CuCl, CuBr and CuI 0.5 to 0.8 eV too wide.", "As the Fermi level rises through the gap, the defect's charge goes from 0 to −1. (0/−1) lies 1.28 eV above the valence-band top and 1.82 eV below the conduction-band bottom. No positive state was found to be stable in the gap (but no starting structure put a second hole into the first one's distortion).", "Counting from the valence-band top, the study from r²SCAN+rVV10's energies, in HSE06's gap of 2.6 eV, has (0/−1) at 0.43 eV. That puts (0/−1) 2.19 eV below HSE06's conduction-band bottom. That study's energy at a charge of 0 isn't plain r²SCAN's, whose self-interaction tends to spread a carrier. The trapped hole's energy is taken from its orbital, as calculated in the same structure without that carrier.", "At a charge of −1, it has 1 Ta at 1.86 Å and 1 Cu at 2.04 Å, where S had 1 Ta at 2.29 Å and 1 Cu at 2.32 Å, and lies 0.4 Å off the site, and one Tl atom has moved 1.0 Å towards the defect's site. At a charge of 0, with one unpaired electron and 85% of the atoms' spin on one Cu, it has 1 Ta at 1.85 Å and 1 Cu at 1.97 Å, where S had 1 Ta at 2.29 Å and 1 Cu at 2.32 Å, and lies 0.5 Å off the site.", "At a charge of −1, DD-RSH-CAM leaves a force of 1.3 eV/Å, net of any in the perfect cell, on an atom, so that state might gain up to some tenths of an eV by relaxing. With self-interaction taken out, the study in r²SCAN traps a hole 0.43 eV from the valence-band top, at a charge of 0. Methods can differ by half an eV or more on such a carrier, even on one structure."]}, "run_times": {"this_property": ["Our DFT code, r²SCAN DFPT permittivity and Born charges with their ground state (16 atoms, 48 k-points, further k-points of its own for the field's response): 37 s on 16 vCPUs (AMD EPYC).", "Our DFT code, RPA@r²SCAN dielectric matrix at one q-point with its ground state (16 atoms, 4 k-points, 1,591 empty bands, 150 eV screening cutoff): 1.9 min on 16 vCPUs (Intel Xeon).", "Our DFT code, DD-RSH-CAM single point (16 atoms, 30 k-points): 2.4 min on 16 vCPUs (AMD EPYC).", "Our DFT code, DD-RSH-CAM's screened stand-in single point with band energies (16 atoms, 30 k-points, bands at 2 k-points): 2.7 min on 16 vCPUs (AMD EPYC).", "Our DFT code, r²SCAN single point (16 atoms, 30 k-points): 19 s on 4 vCPUs (AMD EPYC).", "Our DFT code, r²SCAN single point (16 atoms, 135 k-points): 12 s on 16 vCPUs (AMD EPYC).", "Our DFT code, r²SCAN single point with band energies, 2 runs (16 atoms, 30 k-points): 11 s (bands at 27 k-points) and 27 s (bands at 79 k-points) on 16 vCPUs (AMD EPYC).", "Our DFT code, HSE06 single point with band energies (16 atoms, 30 k-points, bands at 2 k-points): 3.1 min on 16 vCPUs (Intel Xeon).", "Our DFT code, r²SCAN single point with band energies (16 atoms, 48 k-points, bands at 4 k-points): 36 s on 4 vCPUs (Intel Xeon).", "Our DFT code, r²SCAN DFPT Γ-point phonons, permittivity and Born charges with their ground state (16 atoms, 48 k-points, further k-points of its own for the field's response): 2.4 min on 16 vCPUs (Intel Xeon).", "Our DFT code, r²SCAN DFPT Γ-point phonons with their ground state (16 atoms, 162 k-points): 4.1 min on 16 vCPUs (Intel Xeon).", "pydefect, finite-size charge corrections, 17 runs: 2 to 4 s each on 4 vCPUs (AMD EPYC), summing to 51 s.", "Its runs, timed or not, include those on the perfect crystal, and the semilocal search for the defect's structures."]}}